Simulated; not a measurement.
{"formula": "Mg4Te3Se", "space_group": "P-4m2", "property": "large polarons", "method": {"name": "r²SCAN+rVV10, by Fröhlich's model and Feynman's solution of it, from the band masses, the Born charges and the vibrations at Γ, with the response to a field in r²SCAN", "program": "dft", "known_error": "In our tests on six simple semiconductors and halides, the electrons' coupling lay within 20% of the value that follows from measurements in five (listed by Devreese, arXiv:cond-mat/0004497) and was half of it in CuCl (whose measured phonon we took from memory), and holes, edges of d or f bands and compounds of Pb, Bi or Po weren't tested."}, "notes": ["Spin–orbit coupling is left out. Where an edge is made of the levels of Te or Se, other than s levels, it can change that carrier's mass severalfold, and the other values change with the mass.", "Masses are in electron masses, at the polar phonons' energy from each band edge, and α is the Fröhlich coupling. The model leaves out short-range forces, which can trap a carrier whatever its α.", "The remaining notes are on the crystal's structure and ground state.", "The gap in r²SCAN+rVV10 is typically 20 to 30% too narrow, by our tests.", "With spin–orbit coupling a gap in r²SCAN+rVV10 is usually too narrow, so it needn't be nearer the real one than the gap without."], "structure": {"cell": {"a": 4.476, "c": 12.533}, "sites": [["Mg", "2g", 0, 0.5, 0.1314], ["Mg", "2g", 0, 0.5, 0.6074], ["Te", "1a", 0, 0, 0], ["Te", "2f", 0.5, 0.5, 0.2623], ["Se", "1d", 0, 0, 0.5]], "relaxed_in": "r²SCAN+rVV10", "starting_structure": "a calculated one from the Materials Project"}, "values": {"electron_frohlich_coupling": 0.635, "electron_polaron_binding_meV": 24, "electron_polaron_mass_m_e": 0.28, "hole_frohlich_coupling": 1.33, "hole_polaron_binding_meV": 51, "hole_polaron_mass_m_e": null, "mean_longitudinal_polar_phonon_meV": 38}, "ground_state": {"method": "r²SCAN+rVV10", "program": "dft", "energy_above_hull_meV_per_atom": 19, "magnetic_order": "none"}, "notes_on_the_results": {"notes": ["ε∞ is 4.83 and ε₀ is 7.15, and 1/ε∞ − 1/ε₀, as a mean over directions, is 0.0672. The longitudinal polar modes that screen most lie at about 38 meV.", "Electrons, at Γ: the conductivity mass is 0.25, and α uses ⟨√m⟩² = 0.25. Summed over the polar modes, α is 0.63, and with a mean phonon of 38 meV the length √(ħ/2mω) is 20.3 Å. The polaron is bound by 24.0 meV, and its mass is 0.28.", "Holes, at Γ: the conductivity mass is 0.85, and α uses ⟨√m⟩² = 1.1, over 2 bands. Summed over the polar modes, α is 1.33, and with a mean phonon of 38 meV the length √(ħ/2mω) is 9.7 Å. The polaron is bound by 50.8 meV, and its mass is 1.2. With the band's anisotropy, the coupling adds to the polaron's mass, to first order, as α = 1.73 would in a round band. By direction and band, the masses run from about 0.19 to 9.2 or more, so one mass stands for them only roughly. The band is no ellipsoid, and by a rough estimate its warping could change the polaron's mass by over a fifth. So the polaron's mass counts as no value.", "Each band within 0.12 eV of an edge is calculated out to 0.4 Å⁻¹ from it, and interpolated smoothly between the calculated directions. The conductivity mass is from the carriers' mean squared speed in those bands, by Boltzmann's weights. Their kT is set to two fifths of the phonons' energy, so that a parabolic band's current would be carried at that energy.", "For the coupling and the range of masses, a band is taken as a parabola in each direction, which understates α and the polaron's mass where it flattens further out. Where it doesn't reach the phonons' energy, the parabola is fitted where it comes nearest to that, and is rough. In the coupling, a split-off band counts by its Boltzmann factor at 300 K, or is left out if it's over 0.04 eV away and flat in some direction. A polaron's mass is the conductivity mass times the factor that Feynman's whole solution gives for the ellipsoid that best fits its band."]}, "run_times": {"this_property": ["r²SCAN+rVV10 finite-difference Γ-point phonons with their ground state (8 atoms, 72 k-points): 41 s on 16 vCPUs (AMD EPYC).", "r²SCAN DFPT permittivity and Born charges with their ground state (8 atoms, 72 k-points, further k-points of its own for the field's response): 16 s on 16 vCPUs (AMD EPYC).", "r²SCAN+rVV10 single point with band energies (8 atoms, 36 k-points, bands at 49 k-points): 22 s on 4 vCPUs (AMD EPYC).", "Together these used 17 vCPU-minutes."]}}